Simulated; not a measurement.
{"formula": "CaPbCu2F8", "space_group": "I-4", "property": "relaxed structure and formation energy", "method": {"name": "r²SCAN", "program": "dft", "known_error": "On oxides and halides in our tests, it missed measured formation enthalpies by 0.07 eV per atom and volumes by 1% on average. Its competing phases and elements may have used any of our builds. Put on one zero, their energies agreed within 0.13 meV per atom in nine of ten, but about one magnetic run in fifty ended in another state."}, "notes": ["A learned potential took the relaxation's first steps, and DFT finished it. No distortion of lower symmetry was looked for, except any that an order of spins or orbitals brings, so the crystal may be unstable against one.", "The values with spin–orbit coupling rest on a further run, with no atom moved and the spins started along c. All the others leave it out. In our tests on four compounds of Pb, formation energies lay 0.12 eV per atom below measured enthalpies on average without the coupling, and 0.03 below with it.", "The hull is built from a list of measured and predicted phases of these elements, in the same method. Most of those were relaxed by a learned potential and then loosely by DFT, which in a few left the potential's cell as it was.", "In our tests the cohesive energies of 22 transition metals missed by 0.4 eV per atom on average, and a compound carries its elements' errors in proportion.", "Without spin–orbit coupling, which lowers free atoms of Tl, Pb, Bi and Po, the cohesive energy is too high.", "A label such as Cu1 counts that element's sites, in the structure's order.", "The formation energy is relative to fcc Ca, fcc Pb, fcc Cu and F₂ molecules.", "Our list of phases has no other structure of this formula, so none was compared.", "r²SCAN can choose the wrong magnetic order, or give one to a crystal that really has none."], "caution": "Some of these results are doubtful; see the notes after them.", "values": {"formation_energy_eV_per_atom": -2.555, "energy_above_hull_meV_per_atom": 79, "cohesive_energy_eV_per_atom": 4.2, "band_gap_eV": 1.66, "gap_is_direct": false, "least_direct_gap_eV": 1.72, "density_g_per_cm3": 5.31, "volume_Å3_per_atom": 13.71, "magnetic_order": "ferrimagnetic", "kind_of_order_is_decided_in_this_method": false, "net_moment_μB_per_formula_unit": 0.0, "formation_energy_with_spin_orbit_eV_per_atom": -2.523, "band_gap_with_spin_orbit_eV": 1.64, "dimensions_of_bonding": 3, "is_polar": false, "nearest_neighbours_Å": {"Cu–F": 1.89, "Ca–F": 2.32, "Pb–F": 2.48}, "neighbours": {"Ca": "8 F (4 at 2.32 and 4 at 2.43 Å) [distorted CaF₈ triangular dodecahedron]", "Pb": "8 F (4 at 2.48 and 4 at 2.59 Å) [PbF₈ triangular dodecahedron]", "Cu1": "4 F at 1.89 Å [CuF₄, with angles of 94 and 148°]", "Cu2": "4 F at 1.89 Å [CuF₄, with angles of 96 and 143°]", "F1": "1 Cu at 1.89 Å, 1 Ca at 2.43 Å and 1 Pb at 2.48 Å", "F2": "1 Cu at 1.89 Å, 1 Ca at 2.32 Å and 1 Pb at 2.59 Å"}, "shortest_distances_of_other_pairs_Å": {"Ca–Pb": 3.84, "Ca–Cu": 3.84, "Pb–Cu": 3.84, "Cu–Cu": 3.84}, "lowest_mixture_of_other_formulas": [{"formula": "CaCuF4", "space_group": "I4/mcm", "share_of_atoms": 0.5, "formation_energy_eV_per_atom": -3.06, "structure_is_from": "the Materials Project"}, {"formula": "Pb2CuF6", "space_group": "P2_1/c", "share_of_atoms": 0.375, "formation_energy_eV_per_atom": -2.333, "structure_is_from": "our own calculations"}, {"formula": "CuF2", "space_group": "P2_1/c", "share_of_atoms": 0.125, "formation_energy_eV_per_atom": -1.833, "structure_is_from": "the Materials Project"}], "energy_above_that_mixture_meV_per_atom": 79}, "structure": {"cell": {"a": 5.586, "c": 10.548}, "sites": [["Ca", "2a", 0, 0, 0], ["Pb", "2c", 0, 0.5, 0.25], ["Cu", "2b", 0, 0, 0.5], ["Cu", "2d", 0, 0.5, 0.75], ["F", "8g", 0.1216, 0.2041, 0.8074], ["F", "8g", 0.1587, 0.7158, 0.4506]], "relaxed_in": "r²SCAN", "before_relaxation": {"source": "a calculated one from the Alexandria database", "space_group": "I-4", "cell": {"a": 5.63, "c": 10.862}, "sites": [["Ca", "2a", 0, 0, 0], ["Pb", "2c", 0, 0.5, 0.25], ["Cu", "2b", 0, 0, 0.5], ["Cu", "2d", 0, 0.5, 0.75], ["F", "8g", 0.1275, 0.207, 0.8097], ["F", "8g", 0.1604, 0.7147, 0.4477]]}}, "notes_on_the_results": {"notes": ["The lowest orders that were compared lie within 1 meV per magnetic atom of each other, so in this method the crystal would order only below about 10 K, if at all, unless other pairs of spins couple more strongly.", "Through its 8 F, Ca shares edges with 4 Pb, and corners with 8 Cu. Through its 8 F, Pb shares edges with 4 Ca, and corners with 8 Cu. Through its 4 F, each Cu shares corners with 4 Ca and 4 Pb.", "The magnetic order is undecided, since the lowest states are too close to rank with confidence. Its opposed Cu moments are equal, as in an antiferromagnet, and it counts as ferrimagnetic only because no symmetry relates their sites.", "The gap depends on the order: in r²SCAN and on the same k-points, another state, with a net moment of 2.0 μB per formula unit, has a gap that is 0.07 eV narrower.", "The band gap runs from the top of the valence bands at the zone-boundary point k = (0.5, 0, 0.5) in the spin of the positive moments to the bottom of the conduction bands at Γ in the other. The least direct gap within one spin lies at a point near k = (0.55, 0, 0.02). Here k is in the reciprocal axes of the conventional cell.", "Without a U, the gap in r²SCAN of a compound with moments on an open d shell can be several times too narrow."]}, "run_times": {"relaxation_and_ground_state": ["The learned potential PET-MAD, first guess at the structure, which DFT may not use (12 atoms): 12 s on 4 vCPUs (AMD EPYC).", "r²SCAN single point, 9 runs: from 7 s (12 atoms, 36 k-points, light settings) to 43 s (12 atoms, 256 k-points, spin-polarised) on 4 vCPUs (Intel Xeon), summing to 3.7 min.", "r²SCAN single point, 5 runs (spin-polarised): from 12 s to 37 s (both of those: 24 atoms, 32 k-points, light settings) on 16 vCPUs, summing to 1.9 min.", "r²SCAN relaxation (12 atoms, 4×4×4 k-mesh, spin-polarised, 6 steps): 7 s on 16 vCPUs (AMD EPYC).", "r²SCAN single point with band energies, 2 runs (12 atoms, 256 k-points, spin-polarised): 22 s (bands at 28 k-points) and 34 s (bands at 80 k-points) on 16 vCPUs (Intel Xeon).", "r²SCAN single point with band energies (12 atoms, 36 k-points, bands at 18 k-points, spin-polarised): 20 s on 4 vCPUs (Intel Xeon).", "r²SCAN+SOC single point with band energies (12 atoms, 36 k-points, bands at 18 k-points): 21 s on 16 vCPUs (Intel Xeon).", "Together these used 70 vCPU-minutes."]}}